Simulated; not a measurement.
{"formula": "Sr6P2ON", "space_group": "C2/m", "property": "plasma frequency and Fermi velocity", "method": {"name": "r²SCAN+rVV10", "program": "The DFT code and BoltzTraP2 26.3.1", "known_error": "In our tests on 28 metals, its plasma frequencies missed the measured ones by 13% in the median and were mostly too high, most of all in the magnets Fe and FeSn, at 1.7 and 2.6 times the measured."}, "notes": ["BoltzTraP2 interpolated the bands from 595 irreducible k-points. The sums over the Fermi surface are at 300 K, without spin–orbit coupling. The plasma frequency is Drude's, unscreened. All electrons are taken to have one mean free path λ, which isn't calculated. Correlations that make electrons heavier are left out."], "values": {"plasma_frequency_eV": 2.62, "rms_fermi_velocity_1e5_m_per_s": 5.0, "resistivity_times_mean_free_path_1e-16_ohm_m2": 36.0, "lowest_plasma_frequency_eV": 2.5, "highest_plasma_frequency_eV": 2.73, "resistivity_times_mean_free_path_along_best_axis_1e-16_ohm_m2": 34.0, "resistivity_times_mean_free_path_along_worst_axis_1e-16_ohm_m2": 38.3}, "structure": {"cell": {"a": 12.19, "b": 7.04, "c": 7.07, "beta": 125.34}, "sites": [["Sr", "4i", 0.2515, 0, 0.3288], ["Sr", "8j", 0.0417, 0.2511, 0.7899], ["P", "4i", 0.2508, 0, 0.7606], ["O", "2a", 0, 0, 0], ["N", "2d", 0, 0.5, 0.5]], "relaxed_in": "r²SCAN+rVV10", "starting_structure": "a calculated one from the Alexandria database"}, "ground_state": {"method": "r²SCAN+rVV10", "program": "dft", "energy_above_hull_meV_per_atom": 107, "magnetic_order": "none"}, "notes_on_the_results": {"notes": ["The plasma frequency is 2.73 eV along b, 2.63 at 7° from the normal to the bc plane and 2.50 at 7° from c, with a root mean square of 2.62. On their own k-mesh, these sums have 0.26 states per eV and atom at the Fermi level.", "The resistivity times λ is 34.0 × 10⁻¹⁶ Ω m² along b, 35.9 at 9° from the normal to the bc plane and 38.3 at 9° from c, with a harmonic mean of 36.0."]}, "run_times": {"this_property": ["r²SCAN+rVV10 single point with band energies, 5 runs (10 atoms, 192 k-points): from 10 s (bands at 88 k-points) to 24 s (bands at 320 k-points) on 16 vCPUs, summing to 74 s.", "BoltzTraP2, band interpolation and Boltzmann transport, 3 runs (10 atoms, 6 bands): from 2 s (88 irreducible k-points) to 4 s (595 irreducible k-points) on 4 vCPUs (AMD EPYC), summing to 8 s.", "Together these used 20 vCPU-minutes."]}}